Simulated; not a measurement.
{"formula": "Ag7RhF12", "space_group": "R-3", "property": "electric field gradients and quadrupole couplings", "method": {"name": "r²SCAN", "program": "dft", "known_error": "In our tests on 74 crystals, none a known magnet or with a U, 83 quadrupole couplings lay typically 10% from the measured ones, but small ones can be far off, and in four salts with nearly degenerate d orbitals Fe's Mössbauer splittings were mostly 1.6 to 3 times too large."}, "notes": ["The gradients are for atoms at rest. Vzz is the tensor's principal value of largest size. A site's number counts its element's sites in the structure's order.", "The gradients are those of the magnetic state, whose order, uneven filling of the orbitals or slight distortion can give a site a gradient or an asymmetry that the structure's symmetry forbids. Where it makes a site's atoms differ, the largest is given.", "The remaining notes are on the crystal's structure and ground state.", "Without a U, r²SCAN can turn an insulating oxide or halide with moments into a metal.", "r²SCAN can give a metal moments that are too large, or that the real one lacks, and can choose the wrong order."], "caution": "Some of these results are doubtful; see the notes after them.", "structure": {"cell": {"a": 12.58, "c": 6.51}, "sites": [["Ag", "3a", 0, 0, 0], ["Ag", "18f", -0.0044, 0.4281, 0.1776], ["Rh", "3b", 0, 0, 0.5], ["F", "18f", 0.0116, 0.1293, 0.6831], ["F", "18f", 0.0477, 0.4284, 0.78]], "relaxed_in": "r²SCAN", "starting_structure": "a calculated one from the Alexandria database"}, "values": {"sites": {"Ag1": {"Vzz_1e21_V_per_m2": -4.72, "asymmetry": 0.0, "Vzz_axis": "along c"}, "Ag2": {"Vzz_1e21_V_per_m2": 4.41, "asymmetry": 0.85, "Vzz_axis": "along c"}, "Rh": {"Vzz_1e21_V_per_m2": -3.86, "asymmetry": 0.0}, "F1": {"Vzz_1e21_V_per_m2": 14.0, "asymmetry": 0.31}, "F2": {"Vzz_1e21_V_per_m2": 9.32, "asymmetry": 0.88}}}, "ground_state": {"method": "r²SCAN", "program": "dft", "energy_above_hull_meV_per_atom": 70, "magnetic_order": "ferromagnetic"}, "notes_on_the_results": {"notes": ["By Löwdin's projections, Ag1's d orbitals hold 9.96 electrons, and dxy + dx²−y² − (dxz + dyz)/2 − dz² is +0.02, with z along the axis of Vzz; Ag2's d orbitals hold 9.76 electrons, and dxy + dx²−y² − (dxz + dyz)/2 − dz² is −0.04, with z along the axis of Vzz. These counts move charge from anions to cations, so they compare only between sites with like neighbours, and to about 0.03 electron. A positive imbalance makes Vzz more positive, but uneven p orbitals, which aren't counted, often outweigh it.", "At Rh, F1 and F2, a coarser mesh of k-points may change the gradient by up to a quarter, or by 0.04 × 10²¹ V/m² where it is small.", "Where the asymmetry is near 1, Vzz's sign and axis say little.", "The remaining notes are on the crystal's structure and ground state.", "The Rh ions lie on a symmetry axis and, by a rough count from the net moment, may have their d level partly filled, and no run started from a Jahn–Teller distortion that alternates from ion to ion. So r²SCAN could have missed a gap that needs such a distortion, or an order of the orbitals or charges."]}, "run_times": {"this_property": ["r²SCAN single point with electric field gradients, 2 runs (20 atoms, spin-polarised): 54 s (320 k-points) and 1.9 min (640 k-points) on 16 vCPUs (AMD EPYC).", "r²SCAN single point (20 atoms, 320 k-points, spin-polarised): 43 s on 16 vCPUs (AMD EPYC).", "Together these used 56 vCPU-minutes."]}}